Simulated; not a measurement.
{"formula": "Ba4Ir3Ag", "space_group": "Pm", "property": "optical response and colour of a metal", "method": {"name": "r²SCAN", "program": "dft", "known_error": "In our tests on 21 metals, its reflectance near 633 nm missed the measured one by 4 percentage points in the median, but by 19 to 28 in copper, TiN and AuAl₂, and in an earlier test by 38 in VN."}, "notes": ["The spectrum is that of independent particles, without local fields or spin–orbit coupling. The free electrons' damping isn't calculated, but taken as 0.1 eV. The transitions between bands are smeared by 0.1 eV, and their lifetimes, which would smooth peaks and dips, are left out.", "A reflectance is a flat surface's at normal incidence, and the colour is that of its mirror reflection in daylight. They and ε are means over polarisations. The film is free-standing and has that mean ε, and the sunlight is AM1.5G. The sphere is far smaller than the wavelength, and a value for a range is a mean over photon energy. The dip is the lowest clear local minimum from 390 to 750 nm, and its place is only rough.", "The lowest plasmon is taken as the first energy at which ε₁ rises through zero with an ε₂ under 2, or under 5 if that zero is sharp. The strongest peak of energy loss can lie far higher. Over 8 eV ε₁ often grazes zero, so the plasmon can be many eV wide, and another zero could have counted. Its energy hasn't been tested against measurement."], "structure": {"cell": {"a": 6.15, "b": 4.589, "c": 8.775, "beta": 92.75}, "sites": [["Ba", "1a", 0, 0, 0], ["Ba", "1a", 0.3122, 0, 0.5056], ["Ba", "1b", 0.509, 0.5, 0.8746], ["Ba", "1b", 0.7853, 0.5, 0.3487], ["Ir", "1a", 0.5165, 0, 0.1418], ["Ir", "1a", 0.853, 0, 0.6543], ["Ir", "1b", 0.9644, 0.5, 0.696], ["Ag", "1b", 0.2885, 0.5, 0.2119]], "relaxed_in": "r²SCAN", "starting_structure": "a calculated one from the Open Quantum Materials Database"}, "values": {"unscreened_plasma_energy_of_free_electrons_eV": 1.6, "least_unscreened_plasma_energy_over_polarisations_eV": 0.94, "polarisation_of_plasmon_and_onset": "in the direction in which the crystal conducts best", "lowest_plasmon_eV": 9.35, "interband_onset_eV": null, "reflectance_percent": {"450 nm": 46, "550 nm": 44, "633 nm": 44, "650 nm": 45}, "permittivity_at_633_nm": {"ε1": 5.7, "ε2": 15}, "dip_in_reflectance": {"wavelength_nm": 580, "reflectance_percent": 44}, "interband_ε2": {"0.5 eV": 27, "0.75 eV": 30, "1 eV": 25, "1.25 eV": 17, "1.5 eV": 16, "2 eV": 15, "3 eV": 12, "5 eV": 5.2}, "colour_CIELAB": {"L*": 73, "a*": -1, "b*": -2, "C*": 2}, "sunlight_absorbed_by_an_opaque_piece_percent": 53, "daylight_through_a_10_nm_film_percent": 29, "width_of_hyperbolic_range_eV": 0.0, "absorption_of_a_small_sphere_in_water_um2_per_um3": {"400 to 700 nm": 14, "700 to 1350 nm": 5.8}, "mean_interband_ε2_from_800_to_2500_nm": 23}, "ground_state": {"method": "r²SCAN", "program": "dft", "energy_above_hull_meV_per_atom": 94, "magnetic_order": "none"}, "notes_on_the_results": {"notes": ["The free electrons' plasma energy is 1.60 eV (2.4 along b, 1.1 at 17° from a and 0.9 at 19° from c). The plasmon is given for light polarised in the direction in which the crystal conducts best. That polarisation's ε₁ first rises through zero at 0.42 eV, but with an ε₂ of 44 that is too damped to count as a plasmon. The lowest zero that is sharp, or has little loss, is the plasmon at 9.35 eV.", "For light polarised in the direction in which the crystal conducts best, the ε₂ of the transitions between bands is already over 1 at 0.3 eV, the lowest energy that is looked at, so no onset is given. A clear window, in which it stays under 1 just above the plasmon, is looked for only where the plasmon lies under 5 eV.", "At 633 nm, by axis, ε is 1.4 + 19i along b, 7.0 + 13i at 21° from c and 8.8 + 13i at 18° from a. Depending on the polarisation, the reflectance runs from 40 to 51%, a contrast of 11 points.", "The absorption of a small sphere of it in water has no strong, clear peak between 0.5 and 5 eV, but rises to 101 μm² per μm³ by 5 eV. The sphere's plasmon needs ε₁ near −3.5 and a small ε₂.", "From 2.39 eV to 4.50 eV, ε₁ is negative for one polarisation and positive for another, and that is the widest of several such stretches. But to count as hyperbolic it has to be larger in size than ε₂ in both, and no such range is 0.05 eV wide. Within that stretch it comes nearest at 2.83 eV, where ε is −6.8 + 17i along b and 4.5 + 11i at 13° from c."]}, "run_times": {"this_property": ["r²SCAN single point with independent-particle optics (8 atoms, 252 k-points, 158 bands, k·p interpolation between the k-points): 6.0 min on 4 vCPUs (Intel Xeon)."]}}